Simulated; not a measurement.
{"formula": "CaAc2IrO6", "space_group": "P2_1/c", "property": "magnetic ground state among collinear orders", "method": {"name": "r²SCAN", "program": "The DFT code, and the DFT code for spin–orbit coupling, in r²SCAN's locally collinear form", "known_error": "On insulators without a U in our tests, it told rightly whether a magnet has a net moment or is an antiferromagnet in 124 of 135, missed measured ordered moments by 0.4 μB on average, and gave an order to 9 of 22 that really have none."}, "notes": ["The moments are spins alone, and a site's is that within a sphere whose radius is about 0.4 of its atom's shortest bond. That holds only a third to three quarters of a 4d or 5d ion's spin.", "A label such as O2 counts that element's sites, in the structure's order.", "The values with spin–orbit coupling rest on a further run, with no atom moved and the spins started along c. All the others leave it out.", "The ground state's two gaps alone don't show whether spin–orbit coupling has inverted the bands.", "The magnetic orders were compared without spin–orbit coupling, which is strong on Ir, and can change which is lowest."], "caution": "Some of these results are doubtful; see the notes after them.", "values": {"magnetic_order": "ferromagnetic", "kind_of_order_is_decided_in_this_method": false, "net_moment_μB_per_formula_unit": 1.0, "magnetisation_T": 0.081, "site_moments_μB": {"Ir": 0.49, "O2": 0.06, "O3": 0.07}, "with_spin_orbit": {"sizes_of_spin_moments_μB": {"Ir": 0.09}, "net_spin_moment_μB_per_formula_unit": 0.16}, "without_it_on_the_same_k_points": {"sizes_of_spin_moments_μB": {"Ir": 0.5}, "net_spin_moment_μB_per_formula_unit": 1.0}, "list_of_orders": [{"order": "parallel spins", "energy_meV_per_magnetic_atom": 0}, {"order": "spins opposed in all of the Ir–Ir pairs at 5.79 Å, half at 5.89 Å and none at 5.93 Å", "energy_meV_per_magnetic_atom": 0.3}, {"order": "spins opposed in none of the Ir–Ir pairs at 5.79 Å, half at 5.89 Å and none at 5.93 Å", "energy_meV_per_magnetic_atom": 0.6}, {"order": "spins opposed in none of the Ir–Ir pairs at 5.79 Å, all at 5.89 Å and none at 5.93 Å", "energy_meV_per_magnetic_atom": 1.2}]}, "structure": {"cell": {"a": 5.793, "b": 5.927, "c": 10.171, "beta": 124.65}, "sites": [["Ca", "2a", 0, 0, 0], ["Ac", "4e", 0.2588, 0.0502, 0.7497], ["Ir", "2d", 0.5, 0, 0.5], ["O", "4e", 0.1777, 0.024, 0.2621], ["O", "4e", 0.2602, 0.689, 0.0422], ["O", "4e", 0.3625, 0.2206, 0.0475]], "relaxed_in": "r²SCAN", "starting_structure": "a calculated one from the Alexandria database"}, "ground_state": {"method": "r²SCAN", "program": "The DFT code, and the DFT code for spin–orbit coupling, in r²SCAN's locally collinear form", "energy_above_hull_meV_per_atom": 0}, "notes_on_the_results": {"notes": ["By their coarse meshes of k-points, the list's energies can be several meV off.", "The magnetic order is undecided, since the lowest states are too close to rank with confidence. One of them has opposed spins and no net moment, and the values are for another.", "This is the lowest state found from nine collinear starts. The list's distances and energies, per Ir, are from rougher runs with fewer k-points, on the structure relaxed from parallel spins. The gap depends on the order: in r²SCAN and on the same k-points, another state, with opposed spins and no net moment, has a gap that is 0.24 eV wider. The list leaves out further states, from +1.9 up.", "Without a U, the gap in r²SCAN of a compound with moments on an open d shell can be several times too narrow.", "The two runs' gaps are 0.30 eV with the coupling and 0.13 eV without it. The gap with the coupling is given as it stands, so its difference from the ground state's own gap includes the change of PAW data. With the coupling, single spins ended up to 59° from their starting order and axis, so its changes include that.", "With spin–orbit coupling, Ir's spin density can point many ways within each atom, and r²SCAN has no unique form for that. The run with it takes the locally collinear form, which follows the spin's direction at each point. The gap and Ir's spin can depend strongly on that choice, and on the code. The projected form, which is the DFT code's default and takes only the spin along one axis, tends to give narrower gaps, and the multicollinear form wider ones. None is known to be the most accurate.", "The integral of the spin density's size, whatever its direction, is 1.05 μB per formula unit with the coupling and 1.08 without it."]}}